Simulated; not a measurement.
{"formula": "LaTiGe3", "space_group": "P6_3/mmc", "property": "Seebeck coefficient against doping and temperature", "of": {"carriers": "electrons"}, "method": {"name": "Boltzmann equation at a constant relaxation time, on HSE06's bands with spin–orbit coupling, as our own script fitted them to its levels and r²SCAN's", "program": "The DFT code and BoltzTraP2 26.3.1", "known_error": "In our tests on five undoped semimetals at 300 K, it had the wrong sign in two, and missed the measured coefficients by 8 to 79 μV/K, while it gave another, Fe₂VAl, a false gap of about 1 eV. In later tests with the DFT code on ScAs and WSi₂, whose bands overlap by over 1 eV, it had the right signs, and missed their small coefficients by up to 7 μV/K. Our only test on a doped crystal whose bands overlap by over 0.1 eV in r²SCAN was Cu₃SbSe₄, which is really a semiconductor, and there it missed measured coefficients by up to 370 μV/K."}, "notes": ["Each mass is that of one parabolic band with as many electrons and the same conductivity or Seebeck coefficient. Those are of the electrons alone, and count the undoped crystal's own among them.", "The values without an axis are for grains of all orientations side by side.", "While one sign of carrier conducts, the coefficient depends on how the relaxation time changes with energy, and not on its length. The second set of values has scattering in proportion to the density of states, which in doped crystals missed measurements by more, nearly always falling short, and sometimes had the wrong sign. Among undoped semimetals it had the measured sign in CoSi, NbP, NbAs, TaAs and ScAs, but on r²SCAN's bands not in Fe₂VAl.", "Doping only moves the Fermi level in the static crystal's bands, which is crude at 10²¹ per cm³. Phonon drag and polarons are left out, and whether the crystal can be so doped or so heated isn't calculated."], "caution": "Some of these results are doubtful; see the notes after them.", "structure": {"cell": {"a": 6.298, "c": 5.945}, "sites": [["La", "2c", "1/3", "2/3", 0.25], ["Ti", "2a", 0, 0, 0], ["Ge", "6h", 0.8024, 0.6048, 0.25]], "relaxed_in": "r²SCAN", "starting_structure": "a calculated one from the Materials Project"}, "values": {"net_doping_per_cm3": [1e+18, 1e+19, 1e+20, 1e+21], "seebeck_coefficient_microvolt_per_K": {"300 K": [-10, -10, -11, -10], "600 K": [-14, -14, -14, -16], "900 K": [-16, -16, -16, -19]}, "seebeck_coefficient_with_scattering_by_density_of_states_microvolt_per_K": {"300 K": [0, -1, -2, -7], "600 K": [11, 11, 9, 0], "900 K": [24, 24, 23, 14]}, "seebeck_coefficient_by_axis_microvolt_per_K": {"a": {"300 K": [-17, -17, -17, -13], "600 K": [-22, -23, -23, -22], "900 K": [-25, -25, -26, -25]}, "c": {"300 K": [2, 2, 1, -4], "600 K": [2, 2, 1, -6], "900 K": [0, 0, -1, -8]}}, "conductivity_over_relaxation_time_1e18_per_ohm_m_s": {"300 K": [170, 180, 180, 200], "600 K": [180, 180, 180, 200], "900 K": [180, 180, 180, 200]}, "conductivity_over_relaxation_time_by_axis_1e18_per_ohm_m_s": {"a": {"300 K": [170, 170, 170, 200], "600 K": [170, 170, 170, 200], "900 K": [170, 170, 170, 190]}, "c": {"300 K": [190, 190, 190, 190], "600 K": [200, 200, 200, 200], "900 K": [200, 200, 200, 200]}}, "undoped_seebeck_coefficient_microvolt_per_K": {"300 K": -10, "600 K": -14, "900 K": -16}, "undoped_seebeck_coefficient_with_scattering_by_density_of_states_microvolt_per_K": {"300 K": 0, "600 K": 11, "900 K": 25}, "undoped_seebeck_coefficient_by_axis_microvolt_per_K": {"a": {"300 K": -17, "600 K": -22, "900 K": -25}, "c": {"300 K": 2, "600 K": 2, "900 K": 0}}, "undoped_conductivity_over_relaxation_time_1e18_per_ohm_m_s": {"300 K": 170, "600 K": 180, "900 K": 180}, "undoped_conductivity_over_relaxation_time_by_axis_1e18_per_ohm_m_s": {"a": {"300 K": 170, "600 K": 170, "900 K": 170}, "c": {"300 K": 190, "600 K": 200, "900 K": 200}}, "undoped_carriers_of_each_sign_per_cm3": {"300 K": 1.2e+21, "600 K": 1.3e+21, "900 K": 1.4e+21}, "fermi_level_above_the_conduction_band_bottom_eV": {"300 K": [0.32, 0.32, 0.33, 0.4], "600 K": [0.32, 0.32, 0.33, 0.4], "900 K": [0.31, 0.31, 0.32, 0.39]}, "conductivity_mass_in_electron_masses": {"300 K": [0.44, 0.44, 0.45, 0.48], "600 K": [0.45, 0.46, 0.46, 0.5], "900 K": [0.48, 0.48, 0.48, 0.53]}, "seebeck_mass_in_electron_masses": {"300 K": [1.7, 1.7, 1.7, 1.4], "600 K": [1.4, 1.4, 1.4, 1.4], "900 K": [1.3, 1.3, 1.3, 1.3]}, "highest_power_factor_over_relaxation_time_1e10_W_per_m_K2_s": {"300 K": 2.3, "600 K": 5.2, "900 K": 7.5}, "doping_at_that_power_factor_per_cm3": {"300 K": 4e+20, "600 K": 1e+21, "900 K": 1e+21}, "seebeck_coefficient_at_that_power_factor_microvolt_per_K": {"300 K": -11, "600 K": -16, "900 K": -19}, "overlap_of_these_bands_eV": 1.2}, "ground_state": {"method": "r²SCAN", "program": "dft", "energy_above_hull_meV_per_atom": 0, "magnetic_order": "none"}, "notes_on_the_results": {"notes": ["The bands are r²SCAN's, corrected by a fit to HSE06's own levels at 60 k-points. Near the edges the fit misses a point that is left out of it by about 22 meV, on average.", "The bands have an overlap of 1.20 eV, against an overlap of 1.13 eV in r²SCAN with spin–orbit coupling. A narrow gap or an overlap can change much with the method, and these results with it. HSE06 was made self-consistent on a thin k-mesh, which can widen a narrow gap by about 0.05 eV. HSE06 places f bands only roughly, so these results would be unreliable if the narrow f bands of La lay near a band edge, which this calculation doesn't tell.", "Within 0.3 eV of their bottom, the conduction bands have minima at a point near k = (0.26, 0.25, 0.5) (6 valleys), at a point near k = (0.33, 0.33, 0.35) (4 valleys, 0.07 eV higher), at K (2 valleys, 0.16 eV higher) and at a point near k = (0.08, 0.08, 0.15) (2 valleys, 0.29 eV higher). Here k is in the reciprocal axes of the conventional cell. Valleys with a barrier of under 15 meV between them count as one.", "BoltzTraP2 interpolated the bands from 634 k-points that symmetry leaves distinct, and misses further points in and around the overlap by about 6 meV.", "If the real crystal has a gap, even HSE06 may leave it too narrow or closed, since the structure was relaxed without one, which can move the bonds that set it.", "The undoped crystal's own electrons and holes change the coefficient by 10 μV/K or more up to 10²¹ per cm³ at 300 K, up to 10²¹ at 600 K and up to 10²¹ at 900 K, and the second set's often at heavier doping and lower temperature too. Those values hang on the overlap, and on giving electrons and holes the same relaxation time.", "The undoped values hang on the overlap, and the coefficient above all on the assumption that electrons and holes have the same relaxation time. At 600 and 900 K the two sets disagree even in its sign, so the bands alone don't settle it.", "The highest power factor is sought among the dopings of 10¹⁷ to 10²¹ per cm³ that give the coefficient the carriers' own sign, and leave the Fermi level within 0.5 eV of the overlap. At 600 and 900 K it is still rising at one of those limits. At 300, 600 and 900 K its coefficient is under 100 μV/K in size, so the carriers' own conduction of heat would leave a poor thermoelectric."]}, "run_times": {"this_property": ["r²SCAN+SOC single point with band energies, 13 runs (10 atoms, 7×7×7 k-mesh): from 14 s (bands at 15 k-points) to 36 s (bands at 83 k-points) on 16 vCPUs (AMD EPYC), summing to 5.8 min.", "Gaussian-process model of a hybrid's correction to the bands, 5 runs: 2 s each on 4 vCPUs (Intel Xeon), summing to 10 s.", "HSE06+SOC single point with band energies, 4 runs (10 atoms, 3×3×3 k-mesh, light settings): from 8.9 min (bands at 12 k-points) to 17 min (bands at 18 k-points) on 16 vCPUs (AMD EPYC), summing to 51 min.", "BoltzTraP2, band interpolation and Boltzmann transport (10 atoms, 17 bands, 634 irreducible k-points): 31 s on 4 vCPUs (Intel Xeon).", "BoltzTraP2, band interpolation and search for valleys (10 atoms, 17 bands, 634 irreducible k-points): 19 s on 4 vCPUs (Intel Xeon).", "Together these used 15 vCPU-hours."]}}